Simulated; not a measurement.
{"formula": "NbVAu", "space_group": "Fmm2", "property": "electric field gradients and quadrupole couplings", "method": {"name": "r²SCAN", "program": "dft", "known_error": "These runs use the DFT code's usual PAW data, as the ground state did."}, "notes": ["The gradients are for atoms at rest. Vzz is the tensor's principal value of largest size. A coupling is the size of eQVzz/h, for the isotope's tabulated quadrupole moment Q (Stone, IAEA, INDC(NDS)-0833, 2021).", "Spin–orbit coupling is left out, which can move the gradients at and beside Au. In our tests it moved some heavy elements' by next to nothing, and Bi's in Bi₂Se₃ by over half.", "The gradients are those of the magnetic state, whose order, uneven filling of the orbitals or slight distortion can give a site a gradient or an asymmetry that the structure's symmetry forbids. Where it makes a site's atoms differ, the largest is given. An NQR line leaves out the hyperfine field of that order, which would split it."], "caution": "Some of these results are doubtful; see the notes after them.", "structure": {"cell": {"a": 3.535, "b": 4.196, "c": 13.213}, "sites": [["Nb", "4a", 0, 0, 0], ["V", "4a", 0, 0, 0.3377], ["Au", "4a", 0, 0, 0.6763]], "relaxed_in": "r²SCAN", "starting_structure": "a calculated one from the Alexandria database"}, "values": {"sites": {"Nb": {"Vzz_1e21_V_per_m2": 4.05, "asymmetry": 0.21, "isotope": "93Nb", "quadrupole_coupling_size_MHz": 31.3, "highest_NQR_line_MHz": 5.2}, "V": {"Vzz_1e21_V_per_m2": 1.62, "asymmetry": 0.6, "isotope": "51V", "quadrupole_coupling_size_MHz": 2.03, "highest_NQR_line_MHz": 0.419}, "Au": {"Vzz_1e21_V_per_m2": -14.8, "asymmetry": 0.85, "Vzz_axis": "along c", "isotope": "197Au", "quadrupole_coupling_size_MHz": 196, "highest_NQR_line_MHz": 109}}}, "ground_state": {"method": "r²SCAN", "program": "dft", "energy_above_hull_meV_per_atom": 90, "magnetic_order": "antiferromagnetic"}, "notes_on_the_results": {"notes": ["By Löwdin's projections in the DFT code, Au's d orbitals hold 9.59 electrons, and dxy + dx²−y² − (dxz + dyz)/2 − dz² is +0.03, with z along the axis of Vzz. These counts move charge from anions to cations, so they compare only between sites with like neighbours, and to about 0.03 electron. A positive imbalance makes Vzz more positive, but uneven p orbitals, which aren't counted, often outweigh it.", "The gradient at Au is less sure than the known error says. Those of linear gold(I) were 11 to 38% too small, and those of square-planar gold(III) up to 1.9 mm/s off, most of all where the measured one is near zero.", "At Nb and V, a coarser mesh of k-points may change the gradient by up to a quarter, or by 0.04 × 10²¹ V/m² where it is small.", "Where the asymmetry is near 1, Vzz's sign and axis say little.", "The remaining notes are on the crystal's structure and ground state.", "Only some starts reach its moments, and DFT often gives such a metal moments that the real one lacks, so this one's may not be real."]}, "run_times": {"this_property": ["r²SCAN single point with electric field gradients (6 atoms, 4,224 k-points, spin-polarised): 2.4 min on 16 vCPUs (Intel Xeon).", "r²SCAN single point with electric field gradients on a coarser k-mesh as a check (6 atoms, 1,944 k-points, spin-polarised): 3.1 min on 4 vCPUs (Intel Xeon).", "r²SCAN single point (6 atoms, 2,304 k-points, spin-polarised): 66 s on 16 vCPUs (AMD EPYC).", "Together these used 69 vCPU-minutes."]}}